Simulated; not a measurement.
{"formula": "Li2Te2O5", "space_group": "P2_1/c", "property": "band gap under pressure", "method": {"name": "r²SCAN+rVV10, from cells of slightly less and more volume with the shape and atoms relaxed, at 0 K", "program": "dft", "known_error": "In our tests of r²SCAN on nine mostly stiff crystals without moments, the gap's dE/d ln V was on average 1.0 eV from the measured one and its dE/dP 7 meV per GPa, though a soft crystal's error per GPa can be many times that."}, "notes": ["Its molecules, chains or layers are only weakly bound to one another, so the modulus, and any slope per GPa, is rough.", "The slopes leave out spin–orbit coupling, which can change them.", "The remaining notes are on the crystal's structure and ground state.", "The gap in r²SCAN+rVV10 is typically 20 to 30% too narrow, by our tests."], "structure": {"cell": {"a": 10.273, "b": 4.66, "c": 12.115, "beta": 123.03}, "sites": [["Li", "4e", 0.075, 0.2129, 0.4883], ["Li", "4e", 0.0767, 0.6952, 0.8266], ["Te", "4e", 0.3065, 0.1873, 0.8773], ["Te", "4e", 0.3065, 0.6901, 0.6526], ["O", "4e", 0.1105, 0.2261, 0.3427], ["O", "4e", 0.1125, 0.7156, 0.0069], ["O", "4e", 0.2402, 0.6745, 0.2912], ["O", "4e", 0.244, 0.1769, 0.1726], ["O", "4e", 0.3832, 0.5085, 0.5475]], "relaxed_in": "r²SCAN+rVV10", "starting_structure": "a measured one from the Crystallography Open Database"}, "values": {"gap_slope_with_pressure_meV_per_GPa": -170, "gap_slope_with_log_volume_eV": 4.73, "least_direct_gap_slope_with_log_volume_eV": 4.8, "hydrostatic_bulk_modulus_GPa": 27.9}, "ground_state": {"method": "r²SCAN+rVV10", "program": "dft", "energy_above_hull_meV_per_atom": 0, "band_gap_eV": 3.55, "band_gap_with_spin_orbit_eV": 3.53, "magnetic_order": "none"}, "notes_on_the_results": {"notes": ["With 2% less and more volume (steps of 0.02 in ln V), and the shape and atoms relaxed, the pressure changes by +0.61 and −0.51 GPa, which is a bulk modulus of 27.9 GPa. Each 1% of volume changes a by 0.26%, b by 0.56% and c by 0.04%, and the angles too.", "The r²SCAN+rVV10 gap changes by −96 meV when squeezed and by +93 meV when stretched, so dE/d ln V is 4.73 eV and dE/dP is −169.5 meV per GPa.", "The least direct gap changes by −96 meV when squeezed and by +96 meV when stretched, so its dE/d ln V is 4.80 eV and its dE/dP is −171.9 meV per GPa."]}, "run_times": {"this_property": ["r²SCAN+rVV10 relaxation in a fixed cell, 9 runs (36 atoms, 72 k-points): from 15 s (1 step) to 61 s (8 steps) on 16 vCPUs (AMD EPYC), summing to 5.5 min.", "r²SCAN+rVV10 single point with band energies, 3 runs (36 atoms, 24 k-points): from 15 s (bands at 37 k-points) to 18 s (bands at 36 k-points) on 16 vCPUs (AMD EPYC), summing to 51 s.", "Together these used 1.7 vCPU-hours."]}}